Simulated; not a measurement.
{"formula": "CaLa2MgIr", "space_group": "P4/mmm", "property": "relaxed structure and formation energy", "method": {"name": "r²SCAN", "program": "our DFT code", "known_error": "On alloys and other crystals with few anions or none in our tests, it missed measured formation enthalpies by 0.05 eV per atom and volumes by 1.5% on average. Its competing phases and elements may have used any of our builds. Put on one zero, their energies agreed within 0.13 meV per atom in nine of ten, but about one magnetic run in fifty ended in another state."}, "notes": ["A learned potential took the relaxation's first steps, and DFT finished it. No distortion of lower symmetry was looked for, except any that an order of spins or orbitals brings, so the crystal may be unstable against one.", "The values with spin–orbit coupling rest on a further run, with no atom moved. All the others leave it out. In our tests on six compounds, our DFT code and VASP differed by 0.01 eV per atom on average in the coupling's effect on the formation energy.", "The hull is built from a list of measured and predicted phases of these elements, in the same method. Most of those were relaxed by a learned potential and then loosely by DFT, which in a few left the potential's cell as it was.", "In our tests the cohesive energies of 22 transition metals missed by 0.4 eV per atom on average, and a compound carries its elements' errors in proportion.", "The states at the Fermi level are averaged over about 0.1 eV.", "Our list of phases has no other structure of this formula, so none was compared."], "structure": {"cell": {"a": 5.576, "c": 5.354}, "sites": [["Ca", "1a", 0, 0, 0], ["La", "2e", 0, 0.5, 0.5], ["Mg", "1c", 0.5, 0.5, 0], ["Ir", "1d", 0.5, 0.5, 0.5]], "relaxed_in": "r²SCAN", "before_relaxation": {"source": "a calculated one from the Alexandria database", "space_group": "P4/mmm", "cell": {"a": 5.598, "c": 5.349}, "sites": [["Ca", "1a", 0, 0, 0], ["La", "2e", 0, 0.5, 0.5], ["Mg", "1c", 0.5, 0.5, 0], ["Ir", "1d", 0.5, 0.5, 0.5]]}}, "values": {"formation_energy_eV_per_atom": -0.361, "energy_above_hull_meV_per_atom": 90, "cohesive_energy_eV_per_atom": 4.12, "band_gap_eV": 0.0, "states_at_fermi_level_per_eV_per_atom": 0.55, "unenhanced_sommerfeld_coefficient_mJ_per_K2_per_mol_of_atoms": 1.29, "density_g_per_cm3": 5.33, "volume_Å3_per_atom": 33.3, "magnetic_order": "none", "formation_energy_with_spin_orbit_eV_per_atom": -0.344, "band_gap_with_spin_orbit_eV": 0.0, "states_at_fermi_level_with_spin_orbit_per_eV_per_atom": 0.54, "dimensions_of_bonding": 3, "is_polar": false, "nearest_neighbours_Å": {"Mg–Ir": 2.68, "La–Ir": 2.79, "Ca–La": 3.87}, "neighbours": {"Ca": "8 La at 3.87 Å and 4 Mg at 3.94 Å [cuboctahedron]", "La": "2 Ir at 2.79 Å (180° apart), 4 Ca at 3.87 Å, 4 Mg at 3.87 Å and 4 La at 3.94 Å", "Mg": "2 Ir at 2.68 Å (180° apart), 8 La at 3.87 Å and 4 Ca at 3.94 Å", "Ir": "2 Mg at 2.68 Å and 4 La at 2.79 Å"}, "lowest_mixture_of_other_formulas": [{"formula": "La2Ir", "space_group": "Pnma", "share_of_atoms": 0.6, "formation_energy_eV_per_atom": -0.685, "structure_is_from": "Alexandria"}, {"formula": "CaMg2", "space_group": "P6_3/mmc", "share_of_atoms": 0.3, "formation_energy_eV_per_atom": -0.131, "structure_is_from": "the Materials Project"}, {"formula": "Ca", "share_of_atoms": 0.1}], "energy_above_that_mixture_meV_per_atom": 90}, "notes_on_the_results": {"notes": ["The formation energy is relative to fcc Ca, double hcp La, hcp Mg and fcc Ir.", "No lower state came from starting with parallel or opposed spins."]}, "run_times": {"relaxation_and_ground_state": ["The learned potential PET-MAD, first guess at the structure, which DFT may not use (5 atoms): 13 s on 4 vCPUs (AMD EPYC).", "Our DFT code, r²SCAN single point, 12 runs: from 6 s (5 atoms, 200 k-points, light settings) to 32 s (10 atoms, 128 k-points, spin-polarised, light settings) on 4 vCPUs, summing to 2.9 min.", "Our DFT code, r²SCAN relaxation (5 atoms, 250 k-points, 5 steps): 21 s on 4 vCPUs (Intel Xeon).", "Our DFT code, r²SCAN single point with band energies (5 atoms, 250 k-points, bands at 129 k-points): 16 s on 4 vCPUs (AMD EPYC).", "Our DFT code, r²SCAN single point with density of states (5 atoms, 108 k-points, 864-point k-mesh for the density of states): 12 s on 4 vCPUs (Intel Xeon).", "Our DFT code, r²SCAN+SOC single point with density of states (5 atoms, 108 k-points, 864-point k-mesh for the density of states): 18 s on 16 vCPUs (Intel Xeon).", "Together these used 21 vCPU-minutes."]}}